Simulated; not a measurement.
{"formula": "ZrSn2", "space_group": "P6_222", "property": "plasma frequency and Fermi velocity", "method": {"name": "r²SCAN", "program": "The DFT code and BoltzTraP2 26.3.1", "known_error": "In our tests on 28 metals, its plasma frequencies missed the measured ones by 13% in the median and were mostly too high, most of all in the magnets Fe and FeSn, at 1.7 and 2.6 times the measured."}, "notes": ["BoltzTraP2 interpolated the bands from 95 irreducible k-points. The sums over the Fermi surface are at 300 K, without spin–orbit coupling. The plasma frequency is Drude's, unscreened. All electrons are taken to have one mean free path λ, which isn't calculated. Correlations that make electrons heavier are left out."], "caution": "The crystal's structure or ground state is in some doubt; see the notes after the results.", "structure": {"cell": {"a": 5.547, "c": 7.686}, "sites": [["Zr", "3c", 0.5, 0, 0], ["Sn", "6i", 0.1673, 0.3346, 0]], "relaxed_in": "r²SCAN", "starting_structure": "a calculated one from the Open Quantum Materials Database"}, "values": {"plasma_frequency_eV": 4.37, "rms_fermi_velocity_1e5_m_per_s": 6.27, "resistivity_times_mean_free_path_1e-16_ohm_m2": 16.8, "lowest_plasma_frequency_eV": 4.08, "highest_plasma_frequency_eV": 4.51, "resistivity_times_mean_free_path_along_best_axis_1e-16_ohm_m2": 15.5, "resistivity_times_mean_free_path_along_worst_axis_1e-16_ohm_m2": 20.3}, "ground_state": {"method": "r²SCAN", "program": "dft", "energy_above_hull_meV_per_atom": 7, "magnetic_order": "none"}, "notes_on_the_results": {"notes": ["The plasma frequency is 4.51 eV in the ab plane and 4.08 along c, with a root mean square of 4.37. On their own k-mesh, these sums have 0.42 states per eV and atom at the Fermi level.", "The resistivity times λ is 15.5 × 10⁻¹⁶ Ω m² in the ab plane and 20.3 along c, with a harmonic mean of 16.8.", "The remaining notes are on the crystal's structure and ground state.", "The crystal lies 7 meV per atom above another structure of this formula, one from the Materials Project in space group Fddd."]}, "run_times": {"this_property": ["r²SCAN single point with band energies, 2 runs (9 atoms, 245 k-points): 18 s (bands at 48 k-points) and 40 s (bands at 95 k-points) on 4 vCPUs (Intel Xeon).", "r²SCAN single point with band energies (9 atoms, 245 k-points, bands at 320 k-points): 27 s on 16 vCPUs (AMD EPYC).", "BoltzTraP2, band interpolation and Boltzmann transport, 2 runs (9 atoms, 4 bands): 6 s (48 irreducible k-points) and 6 s (95 irreducible k-points) on 4 vCPUs (Intel Xeon).", "Together these used 12 vCPU-minutes."]}}